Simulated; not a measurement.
{"formula": "La4As2N2Se", "space_group": "C2/m", "property": "band gap", "method": {"name": "HSE06, without phonons or spin–orbit coupling, but for the values that name the coupling", "program": "dft", "known_error": "In our tests on 27 semiconductors to which it gave under 1 eV, HSE06 missed the measured gap by 0.2 eV on average."}, "notes": ["The change that spin–orbit coupling makes to the gap is from HSE06 made self-consistent with it.", "Coordinates of k are in the reciprocal axes of the conventional cell."], "caution": "Some of these results are doubtful; see the notes after them.", "values": {"band_gap_eV": 0.24, "gap_type": "indirect, but nearly direct", "valence_top_at": "zone-boundary point k = (1, 0, −0.5)", "conduction_bottom_at": "zone-boundary point k = (1, 0, 0)", "least_direct_gap_eV": 0.27, "least_direct_gap_at": "zone-boundary point k = (1, 0, 0)", "band_gap_with_spin_orbit_eV": 0.24, "gap_type_with_spin_orbit": "indirect", "conduction_bottom_with_spin_orbit_at": "near k = (0.78, 0, 0)", "least_direct_gap_with_spin_orbit_eV": 0.27}, "structure": {"cell": {"a": 15.895, "b": 4.251, "c": 8.53, "beta": 121.29}, "sites": [["La", "4i", 0.2336, 0, 0.3155], ["La", "4i", 0.4841, 0, 0.7264], ["As", "4i", 0.0904, 0, 0.6033], ["N", "4i", 0.323, 0, 0.6353], ["Se", "2a", 0, 0, 0]], "relaxed_in": "r²SCAN+rVV10", "starting_structure": "a calculated one from the Alexandria database"}, "ground_state": {"method": "r²SCAN+rVV10", "program": "dft", "energy_above_hull_meV_per_atom": 96, "band_gap_eV": 0.0, "magnetic_order": "none"}, "notes_on_the_results": {"notes": ["In so narrow a gap the coupling may have inverted the bands, which this calculation doesn't check.", "The remaining notes are on the crystal's structure and ground state.", "The ground state's bands, in r²SCAN+rVV10, touch or overlap only slightly, and that functional can close a real gap."]}, "run_times": {"this_property": ["HSE06 single point with band energies, 8 runs (9 atoms): from 18 s (30 k-points, bands at 5 k-points) to 33 s (80 k-points, bands at 5 k-points) on 16 vCPUs (AMD EPYC), summing to 3.2 min.", "r²SCAN+SOC single point with band energies (9 atoms, 120 k-points, with a search for the band edges over many further k-points): 39 s on 16 vCPUs (AMD EPYC).", "HSE06+SOC single point with band energies, 3 runs (9 atoms, 45 k-points): from 1.9 min (bands at 3 k-points) to 3.1 min (bands at 5 k-points) on 16 vCPUs (AMD EPYC), summing to 8.0 min.", "r²SCAN single point, 2 runs (9 atoms): 10 s (48 k-points) and 16 s (144 k-points) on 4 vCPUs (AMD EPYC).", "r²SCAN single point with band energies (9 atoms, 96 k-points, bands at 168 k-points): 14 s on 16 vCPUs (AMD EPYC).", "r²SCAN single point with band energies, 2 runs (9 atoms, 96 k-points): 12 s (bands at 52 k-points) and 15 s (bands at 10 k-points) on 4 vCPUs (AMD EPYC).", "Together these used 3.3 vCPU-hours."]}}